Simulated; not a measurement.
{"formula": "SnS2", "space_group": "P-3m1", "property": "the optical frequencies, with the atoms that move in each", "method": {"name": "lattice dynamics at Γ, starting from the crystal as relaxed in PBEsol", "program": "our DFT code", "run_in": "PBEsol", "as_run": ["Our DFT code calculated the vibrations at Γ by perturbation theory in PBEsol, for the relaxed crystal."], "in_general": "The harmonic frequencies at the zone centre of the primitive cell are calculated in the ground state's own method and magnetic order, for a metal or an insulator. They leave out the longitudinal shift, anharmonicity and the rest of the zone, so they can't show that a crystal is stable. Against 15 or more crystals' measurements, r²SCAN's and HSE06's highest frequency was typically 2 or 3% off, more if soft. Our DFT code gives the force constants, or VASP the forces on displaced atoms, from which our own scripts take them. The scripts impose the crystal's symmetry and the acoustic sum rule, and find the modes."}, "notes": ["Our DFT code calculated the vibrations at Γ by perturbation theory in PBEsol, for the relaxed crystal."], "structure": {"cell": {"a": 3.651, "c": 6.071}, "sites": [["Sn", "1a", 0, 0, 0], ["S", "2d", "1/3", "2/3", 0.2428]], "relaxed_in": "PBEsol", "starting_structure": "a measured one from the Crystallography Open Database"}, "values": {"lowest_optical_vibration_at_Γ_in_cm⁻¹": 200, "highest_vibration_at_Γ_without_the_longitudinal_shift_in_cm⁻¹": 339}, "notes_on_the_results": {"notes": ["Optical vibrations at Γ in cm⁻¹, each with the element that has the largest share of its kinetic energy: 200 (×2, 100% S), 204 (×2, 65% S), 304 (100% S), 339 (65% S). In a polar crystal these are the transverse frequencies.", "Each element's frequency in cm⁻¹, if one of its atoms moved in every primitive cell, all in step, with the other atoms held, as a root mean square over sites and directions: Sn 152 and S 224. That leaves out the forces between an atom and its own copies, the nearest 3.7 Å away, so an atom that moved alone could be far faster. The root mean square of all the frequencies at Γ, with the three acoustic ones as zero, is 203 cm⁻¹."]}, "run_times": {"this_calculation": ["Our DFT code, PBEsol DFPT Γ-point phonons with their ground state (3 atoms, 243 k-points): 6 s on 4 vCPUs (Intel Xeon)."]}}